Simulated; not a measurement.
{"formula": "K4MnBr6", "space_group": "R-3c", "property": "a calculation that gave no result", "of": {"calculation": "magnetocrystalline anisotropy", "settings": {"functional": "r2SCAN", "self-consistent": false}}, "method": {"name": "magnetocrystalline anisotropy, for the crystal as relaxed in r²SCAN+U+rVV10 (U = 1.7 eV on Mn)", "program": "dft"}, "notes": ["The remaining notes are on the crystal's structure and ground state.", "In our tests on five chlorides and bromides, the gap in r²SCAN with a U was up to 1.5 eV too narrow.", "r²SCAN+U+rVV10 can choose the wrong magnetic order, or give one to a crystal that really has none."], "caution": "The crystal's structure or ground state is in some doubt; see the notes after the results.", "structure": {"cell": {"a": 12.509, "c": 15.452}, "sites": [["K", "6a", 0, 0, 0.25], ["K", "18e", 0.3793, 0, 0.25], ["Mn", "6b", 0, 0, 0], ["Br", "36f", 0.0327, 0.1916, 0.3985]], "relaxed_in": "r²SCAN+U+rVV10 (U = 1.7 eV on Mn)", "starting_structure": "a calculated one from the Materials Project"}, "ground_state": {"method": "r²SCAN+U+rVV10", "program": "dft", "energy_above_hull_meV_per_atom": 0, "magnetic_order": "antiferromagnetic", "kind_of_order_is_decided_in_this_method": false}, "notes_on_the_results": {"notes": ["The anisotropy is not settled, since the spins' response to spin–orbit coupling comes out unstable in second variation. Self-consistent runs, which don't need that response, weren't made. An unstable response may be the method's fault, or the calculated collinear order may be no minimum.", "The remaining notes are on the crystal's structure and ground state.", "The magnetic order is undecided, since the lowest states are too close to rank with confidence. The spins lie 7.7 Å or more apart and hardly couple, so they would be paramagnetic at all but the lowest temperatures.", "The gap depends on the order: in r²SCAN+U+rVV10 and on the same k-points, another state, with a net moment of 5.0 μB per formula unit, has a gap that is 0.19 eV narrower."]}, "run_times": {"this_calculation": ["r²SCAN single point with force-theorem magnetic anisotropy, stopped by an error, 3 runs (22 atoms, 3×3×3 k-mesh, spin-polarised): 53 s to 1.9 min each on 16 vCPUs (AMD EPYC), summing to 3.8 min.", "r²SCAN single point (22 atoms, 3×3×3 k-mesh, spin-polarised): 18 s on 16 vCPUs (AMD EPYC).", "pymatgen, Ewald sums of magnetic dipoles: 1 s on 4 vCPUs (AMD EPYC).", "Together these used 65 vCPU-minutes."]}}